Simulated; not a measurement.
{"formula": "OsB2", "space_group": "Pmmn", "property": "the elastic constants, and the bulk, shear and Young's moduli", "method": {"name": "small strains, starting from the crystal as relaxed in LAK", "program": "VASP 6.6.1", "run_in": "LAK", "as_run": ["VASP strained the relaxed crystal, in LAK."], "in_general": "The cell is strained slightly along each independent direction, its atoms are relaxed, and the elastic constants are read from the stresses, in the ground state's own method and magnetic order. The moduli are Hill's means for a dense polycrystal at 0 K. They say how a perfect crystal gives at first, and nothing of when it yields or breaks. Our DFT code, VASP or ABINIT gives the forces and stresses, and our own scripts fit the constants to them. Outside our DFT code they also relax the atoms, and they correct VASP's stress for its cutoff."}, "notes": ["VASP strained the relaxed crystal, in LAK."], "values": {"bulk_modulus_in_GPa": 311, "shear_modulus_in_GPa": 183, "Young's_modulus_in_GPa": 460}, "structure": {"origin_choice": 2, "cell": {"a": 2.888, "b": 4.694, "c": 4.098}, "sites": [["Os", "2a", 0.25, 0.25, 0.1574], ["B", "4e", 0.25, 0.0559, 0.6375]], "relaxed_in": "LAK", "starting_structure": "a measured one from the Crystallography Open Database"}, "notes_on_the_results": {"notes": ["Elastic constants in GPa (atoms relaxed under strains of about 2%, x along a and y in the plane of a and b): C₁₁ = 558, C₁₂ = 167, C₁₃ = 119, C₂₂ = 590, C₂₃ = 174, C₃₃ = 754, C₄₄ = 186, C₅₅ = 97.2, C₆₆ = 208.", "A polycrystal, by Hill's mean: bulk modulus 311 GPa, shear modulus 183 GPa, Young's modulus 460 GPa, Poisson's ratio 0.25."]}, "run_times": {"this_calculation": ["The learned potential PET-OMat, finite-difference Hessian to precondition DFT's relaxation, 6 runs (6 atoms): 9 to 11 s each on 4 vCPUs (AMD EPYC), summing to 60 s.", "VASP, LAK relaxation in a fixed cell for the elastic constants, 6 runs (6 atoms, 5,865 k-points): from 11 min (3 steps) to 15 min (4 steps) on 32 vCPUs, summing to 76 min.", "Together these used 40 vCPU-hours."]}}